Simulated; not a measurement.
{"formula": "MnPS3", "space_group": "C2/m", "property": "shifts of the vibrations at Γ with pressure", "method": {"name": "harmonic modes at Γ, from force constants by displacements in r²SCAN+rVV10, in cells with 2% less and more volume, with the shape and atoms relaxed, in the same magnetic order", "program": "The DFT code, with our own scripts for the modes and their slopes", "known_error": "We haven't tested a magnet's slopes against measurement, but in 14 insulators without moments, half of 62 measured slopes, all under 10 cm⁻¹ per GPa, were met within 0.4."}, "notes": ["A Grüneisen parameter is −d ln ν/d ln V, and a slope is that times the frequency over the bulk modulus, both at zero pressure and 0 K.", "In our tests, two codes' Grüneisen parameters differed by up to 0.15 for lines above 170 cm⁻¹, and mostly by up to 0.4 for those from 90 to 150, and none under 90 was compared. For a line near 90 cm⁻¹ that pressure softens fast, they were −5.9 and −4.4.", "Polar modes are taken at their transverse frequencies.", "The cell's angles change too, so the axes' changes needn't add up to the volume's.", "The remaining notes are on the crystal's structure and ground state.", "Without a U, the gap in r²SCAN+rVV10 of a compound with moments on an open d shell can be several times too narrow.", "r²SCAN+rVV10 can choose the wrong magnetic order, or give one to a crystal that really has none."], "values": {"highest_mode_slope_cm-1_per_GPa": 4.9, "highest_mode_gruneisen_parameter": 0.23, "least_gruneisen_parameter_of_modes_from_50_cm-1": 0.05, "modes": [{"frequency_cm-1": 75, "symmetry": "Bg", "allowed_in": "Raman", "gruneisen_parameter": 0.3, "slope_cm-1_per_GPa": 0.8, "kinetic_energy_and_motion": "Mn 68%, S 32%"}, {"frequency_cm-1": 112, "symmetry": "Bg", "allowed_in": "Raman", "gruneisen_parameter": 0.7, "slope_cm-1_per_GPa": 2.7, "kinetic_energy_and_motion": "Mn 59%, S 37%"}, {"frequency_cm-1": 112, "symmetry": "Ag", "allowed_in": "Raman", "gruneisen_parameter": 0.7, "slope_cm-1_per_GPa": 2.9, "kinetic_energy_and_motion": "Mn 58%, S 37%"}, {"frequency_cm-1": 146, "symmetry": "Bg", "allowed_in": "Raman", "gruneisen_parameter": 0.7, "slope_cm-1_per_GPa": 4.1, "kinetic_energy_and_motion": "S 62%, Mn 32%; stretches Mn–S"}, {"frequency_cm-1": 146, "symmetry": "Ag", "allowed_in": "Raman", "gruneisen_parameter": 0.7, "slope_cm-1_per_GPa": 4.0, "kinetic_energy_and_motion": "S 61%, Mn 33%"}, {"frequency_cm-1": 149, "symmetry": "Bu", "allowed_in": "infrared", "gruneisen_parameter": 0.2, "slope_cm-1_per_GPa": 1.3, "kinetic_energy_and_motion": "Mn 54%, P 34%"}, {"frequency_cm-1": 153, "symmetry": "Bu", "allowed_in": "infrared", "gruneisen_parameter": 0.5, "slope_cm-1_per_GPa": 2.9, "kinetic_energy_and_motion": "Mn 61%, S 24%, P 15%; stretches Mn–S"}, {"frequency_cm-1": 153, "symmetry": "Au", "allowed_in": "infrared", "gruneisen_parameter": 0.5, "slope_cm-1_per_GPa": 3.1, "kinetic_energy_and_motion": "Mn 60%, S 29%; stretches Mn–S"}, {"frequency_cm-1": 184, "symmetry": "Au", "allowed_in": "infrared", "gruneisen_parameter": 0.75, "slope_cm-1_per_GPa": 5.2, "kinetic_energy_and_motion": "S 92%; bends P₂S₆ groups"}, {"frequency_cm-1": 186, "symmetry": "Bu", "allowed_in": "infrared", "gruneisen_parameter": 0.99, "slope_cm-1_per_GPa": 6.9, "kinetic_energy_and_motion": "S 94%; bends P₂S₆ groups"}, {"frequency_cm-1": 194, "symmetry": "Au", "allowed_in": "infrared", "gruneisen_parameter": 0.84, "slope_cm-1_per_GPa": 6.1, "kinetic_energy_and_motion": "S 99%; bends P₂S₆ groups"}, {"frequency_cm-1": 198, "symmetry": "Bg", "allowed_in": "Raman", "gruneisen_parameter": 1.04, "slope_cm-1_per_GPa": 7.7, "kinetic_energy_and_motion": "S 68%, Mn 32%; turns P₂S₆ groups"}, {"frequency_cm-1": 221, "symmetry": "Bg", "allowed_in": "Raman", "gruneisen_parameter": 0.51, "slope_cm-1_per_GPa": 4.3, "kinetic_energy_and_motion": "S 84%; bends P₂S₆ groups"}, {"frequency_cm-1": 225, "symmetry": "Ag", "allowed_in": "Raman", "gruneisen_parameter": 0.62, "slope_cm-1_per_GPa": 5.2, "kinetic_energy_and_motion": "S 84%; bends P₂S₆ groups"}, {"frequency_cm-1": 244, "symmetry": "Ag", "allowed_in": "Raman", "gruneisen_parameter": 0.88, "slope_cm-1_per_GPa": 8.1, "kinetic_energy_and_motion": "S 97%; bends P₂S₆ groups"}, {"frequency_cm-1": 250, "symmetry": "Bu", "allowed_in": "infrared", "gruneisen_parameter": 0.16, "slope_cm-1_per_GPa": 1.5, "kinetic_energy_and_motion": "S 88%; bends P₂S₆ groups"}, {"frequency_cm-1": 252, "symmetry": "Au", "allowed_in": "infrared", "gruneisen_parameter": 0.3, "slope_cm-1_per_GPa": 2.9, "kinetic_energy_and_motion": "S 88%; bends P₂S₆ groups"}, {"frequency_cm-1": 272, "symmetry": "Bg", "allowed_in": "Raman", "gruneisen_parameter": 0.13, "slope_cm-1_per_GPa": 1.3, "kinetic_energy_and_motion": "S 80%, P 17%; bends P₂S₆ groups"}, {"frequency_cm-1": 274, "symmetry": "Ag", "allowed_in": "Raman", "gruneisen_parameter": 0.24, "slope_cm-1_per_GPa": 2.5, "kinetic_energy_and_motion": "S 80%, P 17%; bends P₂S₆ groups"}, {"frequency_cm-1": 300, "symmetry": "Bu", "allowed_in": "infrared", "gruneisen_parameter": 0.05, "slope_cm-1_per_GPa": 0.6, "kinetic_energy_and_motion": "S 63%, P 20%, Mn 17%; bends P₂S₆ groups"}, {"frequency_cm-1": 380, "symmetry": "Ag", "allowed_in": "Raman", "gruneisen_parameter": 0.18, "slope_cm-1_per_GPa": 2.5, "kinetic_energy_and_motion": "S 82%, P 18%; stretches P–P"}, {"frequency_cm-1": 445, "symmetry": "Bu", "allowed_in": "infrared", "gruneisen_parameter": 0.18, "slope_cm-1_per_GPa": 3.1, "kinetic_energy_and_motion": "S 75%, P 24%; stretches P–S symmetrically"}, {"frequency_cm-1": 562, "symmetry": "Ag", "allowed_in": "Raman", "gruneisen_parameter": 0.21, "slope_cm-1_per_GPa": 4.5, "kinetic_energy_and_motion": "P 62%, S 37%; stretches P–S antisymmetrically"}, {"frequency_cm-1": 563, "symmetry": "Bg", "allowed_in": "Raman", "gruneisen_parameter": 0.21, "slope_cm-1_per_GPa": 4.4, "kinetic_energy_and_motion": "P 62%, S 37%; stretches P–S antisymmetrically"}, {"frequency_cm-1": 566, "symmetry": "Bu", "allowed_in": "infrared", "gruneisen_parameter": 0.2, "slope_cm-1_per_GPa": 4.3, "kinetic_energy_and_motion": "P 61%, S 39%; stretches P–S antisymmetrically"}, {"frequency_cm-1": 567, "symmetry": "Ag", "allowed_in": "Raman", "gruneisen_parameter": 0.1, "slope_cm-1_per_GPa": 2.0, "kinetic_energy_and_motion": "P 79%, S 21%; stretches P–S symmetrically"}, {"frequency_cm-1": 568, "symmetry": "Au", "allowed_in": "infrared", "gruneisen_parameter": 0.23, "slope_cm-1_per_GPa": 4.9, "kinetic_energy_and_motion": "P 61%, S 39%; stretches P–S antisymmetrically"}], "bulk_modulus_GPa": 27, "percent_change_of_axes_for_1_percent_of_volume": {"a": 0.16, "b": 0.15, "c": 0.64}}, "structure": {"cell": {"a": 6.03, "b": 10.45, "c": 6.781, "beta": 107.02}, "sites": [["Mn", "4g", 0, 0.1673, 0], ["P", "4i", 0.4438, 0, 0.8305], ["S", "4i", 0.2558, 0, 0.248], ["S", "8j", 0.2449, 0.3373, 0.2497]], "relaxed_in": "r²SCAN+rVV10", "starting_structure": "a calculated one from the Materials Project"}, "ground_state": {"method": "r²SCAN+rVV10", "program": "dft", "energy_above_hull_meV_per_atom": 0, "magnetic_order": "antiferromagnetic"}, "notes_on_the_results": {"notes": ["A separate calculation of its harmonic spectrum, by frozen waves, found no imaginary mode at its own wavevectors."]}, "run_times": {"this_property": ["r²SCAN+rVV10 relaxation in a fixed cell, 9 runs (10 atoms, 180 k-points, spin-polarised): from 12 s (1 step) to 44 s (6 steps) on 16 vCPUs (AMD EPYC), summing to 3.6 min.", "r²SCAN+rVV10 finite-difference Γ-point phonons with their ground state, 3 runs (10 atoms, 80 k-points, spin-polarised): 3.3 to 5.4 min each on 16 vCPUs (Intel Xeon), summing to 12 min.", "Together these used 4.3 vCPU-hours."]}}